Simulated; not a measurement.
{"formula": "K2LiCrSe4", "space_group": "Fddd", "property": "relaxed structure and formation energy", "method": {"name": "r²SCAN+rVV10", "program": "dft"}, "notes": ["A learned potential took the relaxation's first steps, and DFT finished it. No distortion of lower symmetry was looked for, except any that an order of spins or orbitals brings, so the crystal may be unstable against one.", "The hull is built from a list of measured and predicted phases of these elements, in the same method. Most of those were relaxed by a learned potential and then loosely by DFT, which in a few left the potential's cell as it was.", "In our tests the cohesive energies of 22 transition metals missed by 0.4 eV per atom on average, and a compound carries its elements' errors in proportion.", "The states at the Fermi level are averaged over about 0.1 eV.", "Our list of phases has no other structure of this formula, so none was compared.", "Without a U, r²SCAN+rVV10 can turn an insulating sulfide or selenide with moments into a metal, as r²SCAN did GaV₄S₈ in our tests, though most such metals had no gap in HSE06 either.", "r²SCAN+rVV10 can give a metal moments that are too large, or that the real one lacks, and can choose the wrong order."], "caution": "Some of these results are doubtful; see the notes after them.", "structure": {"origin_choice": 2, "cell": {"a": 5.997, "b": 12.708, "c": 22.832}, "sites": [["K", "16g", 0.125, 0.125, 0.4449], ["Li", "8a", 0.125, 0.125, 0.125], ["Cr", "8b", 0.125, 0.125, 0.625], ["Se", "32h", 0.0922, 0.2722, 0.9322]], "relaxed_in": "r²SCAN+rVV10", "before_relaxation": {"source": "a calculated one, made by putting other elements into a structure from the Materials Project or the Crystallography Open Database and relaxing it with the learned potential PET-OMat", "space_group": "Fddd", "origin_choice": 2, "cell": {"a": 6.065, "b": 13.417, "c": 23.242}, "sites": [["K", "16g", 0.125, 0.125, 0.444], ["Li", "8a", 0.125, 0.125, 0.125], ["Cr", "8b", 0.125, 0.125, 0.625], ["Se", "32h", 0.0894, 0.276, 0.9312]]}}, "values": {"formation_energy_eV_per_atom": -1.017, "energy_above_hull_meV_per_atom": 115, "cohesive_energy_eV_per_atom": 3.27, "band_gap_eV": 0.0, "states_at_fermi_level_per_eV_per_atom": 0.28, "unenhanced_sommerfeld_coefficient_mJ_per_K2_per_mol_of_atoms": 0.66, "density_g_per_cm3": 3.46, "volume_Å3_per_atom": 27.19, "magnetic_order": "ferromagnetic", "kind_of_order_is_decided_in_this_method": false, "net_moment_μB_per_formula_unit": 1.0, "dimensions_of_bonding": 3, "is_polar": false, "nearest_neighbours_Å": {"Cr–Se": 2.26, "Li–Se": 2.51, "K–Se": 3.36}, "neighbours": {"K": "8 Se at 3.36 to 3.71 Å", "Li": "4 Se at 2.51 Å [LiSe₄ tetrahedron, angles 95 to 117°]", "Cr": "4 Se at 2.26 Å [CrSe₄ tetrahedron]", "Se": "1 Cr at 2.26 Å, 1 Li at 2.51 Å and 4 K at 3.36 to 3.71 Å"}, "shortest_distances_of_other_pairs_Å": {"Li–Cr": 3.0, "K–Li": 3.86, "K–Cr": 3.86}, "lowest_mixture_of_other_formulas": [{"formula": "KCrSe2", "space_group": "R-3m", "share_of_atoms": 0.5, "formation_energy_eV_per_atom": -1.133, "structure_is_by_analogy": true}, {"formula": "K2Se3", "space_group": "Cmc2_1", "share_of_atoms": 0.312, "formation_energy_eV_per_atom": -0.957, "structure_is_from": "the Materials Project"}, {"formula": "Li2Se", "space_group": "Fm-3m", "share_of_atoms": 0.188, "formation_energy_eV_per_atom": -1.42, "structure_is_from": "the Materials Project"}], "energy_above_that_mixture_meV_per_atom": 115}, "notes_on_the_results": {"notes": ["Through its 4 Se, Li shares edges with 2 Cr. Through its 4 Se, Cr shares edges with 2 Li. That count leaves out K.", "The formation energy is relative to bcc K, bcc Li, antiferromagnetic bcc Cr and trigonal Se.", "The magnetic order is undecided, since the lowest states are too close to rank with confidence.", "It has no gap, as the valence and conduction bands overlap, by at least 0.30 eV."], "on_the_method": {"known_error": "On compounds with a large volume per atom in our tests, it missed measured formation enthalpies by 0.06 eV per atom and volumes by 1.7% on average. Its competing phases and elements may have used any of our builds. Put on one zero, their energies agreed within 0.13 meV per atom in nine of ten, but about one magnetic run in fifty ended in another state."}}, "run_times": {"relaxation_and_ground_state": ["The learned potential PET-OMat, first guess at the structure, which DFT may not use (16 atoms): 9 s on 4 vCPUs (Intel Xeon).", "r²SCAN+rVV10 single point, 2 runs (16 atoms): 14 s (80 k-points, light settings) and 42 s (20 k-points, spin-polarised) on 4 vCPUs.", "r²SCAN+rVV10 single point, 16 runs (spin-polarised): from 13 s (16 atoms, 96 k-points, light settings) to 1.9 min (32 atoms, 120 k-points) on 16 vCPUs, summing to 9.5 min.", "r²SCAN+rVV10 relaxation (16 atoms, 96 k-points, spin-polarised, 6 steps): 40 s on 16 vCPUs (Intel Xeon).", "r²SCAN+rVV10 single point with band energies, 4 runs (16 atoms, 240 k-points, spin-polarised): from 30 s (bands at 5 k-points) to 78 s (bands at 130 k-points) on 16 vCPUs (Intel Xeon), summing to 3.6 min.", "Together these used 3.8 vCPU-hours."]}}